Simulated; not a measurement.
{"property": "capture of carriers at a defect's level", "host": "monoclinic HfO₂", "formula": "HfO2", "space_group": "P2_1/c", "defect": "Cu on a site of Hf", "symbol": "Cu_Hf", "level": "(0/-1)", "method": "Every value is calculated by DFT, and not measured, in our plane-wave PAW DFT code. Each is under its method's name: the screened hybrid HSE06; DD-r²SCAN, which is r²SCAN with a share of 1/ε∞ = 0.22 of unscreened exact exchange; the middle-range hybrid HISS; or plain r²SCAN, whose gap is too narrow. The cell has 144 sites, on r²SCAN's lattice, with one mean-value k-point and smooth cutoffs centred on 510 eV (HSE06 and HISS) and 540 eV (DD-r²SCAN and r²SCAN). Each charge's start came from a search of many sites, shapes and spins in r²SCAN and HSE06. HSE06 relaxed those starts. To find two states that a downhill path joins, one charge's structure is then given the other charge and relaxed. Each method relaxed both states at those spins, and followed each along the line through the minima, with closed shells kept unpolarised. Lower electronic states were searched for at both minima's structures, and not at the other points. The points take a looser SCF tolerance than the default, which moved a test's energy by under 0.2 meV. Where the carrier leaves its orbital on the defect, the difference of the two curves is extended as a straight line. Levels have Kumagai and Oba's correction (Phys. Rev. B 89, 195205), and count from that method's own band edges. The ions beyond the cell are added, as a second vibration that a point charge displaces, to the relaxation energies, Huang–Rhys factors, light, barriers and cross-sections. Cross-sections follow Alkauskas, Yan and Van de Walle (Phys. Rev. B 90, 075202), on each method's anharmonic curves. All take HSE06's electron–phonon coupling with the bands within 26 meV of the edge, uncorrected for the cell's charge, and a point charge's Sommerfeld factor at HSE06's harmonic mean mass. That analysis is by our own code. There is no spin–orbit coupling, dispersion term, vibrational entropy or narrowing of the gap by vibrations.", "lab_check": {"result": "This kind missed most of the marks that were set before it was compared with measurements. Only its levels passed. The figures are HSE06's, mostly for Si, Ge and GaN, and no gate oxide or silicon nitride was checked.", "levels": "Passed in HSE06 and DD-r²SCAN, and missed in the other two. 55 of 57 were found, and missed by 0.13 eV on average (10% of the gap), and by up to 0.67. DD-r²SCAN's missed by 0.13, HISS's by 0.18 and r²SCAN's by 0.28. Differences within a host missed by 0.14 eV, which is 90% of their mean size, though those over 0.2 eV had the right sign in 93% of pairs. The only three in oxides (Ga₂O₃ and ZnO) were all about 0.4 eV too shallow (34 to 71% of their depth). HSE06's gaps of GaN and AlN are 8% too narrow, and the other hybrids' 5 to 16% too wide. Oxides' gaps may be further off.", "relaxation_energies": "Missed. 20 were too large by 0.17 eV on average (53% of the measured mean), as an offset and not a factor, and the other hybrids' were larger still. In GaN about 0.07 eV of that comes from how the measured ones are defined. Changes within a host were good to 28%, and those over 0.1 eV had the right sign in 96% of pairs. Ten phonon energies were 37% too low, largely as they leave out the ions beyond the cell.", "light": "Missed. All 16 energies were too low, by 0.45 eV on average (17%; DD-r²SCAN's missed by 12% and HISS's by 11%) and by up to 1.3 in ZnO, though changes over 0.2 eV within a host all had the right sign. Ten widths in GaN were within 11% on average, but their order was unreliable.", "cross_sections": "Missed badly. 30 of 44 got a value. The 16 that release under three times their relaxation energy were off by a median factor of 10, and by up to 10⁵. The other 14 were off by a median factor of about 6,000, and by up to 10¹⁰ or more, nearly all too low, as were all 7 at attractive centres.", "barriers": "Missed. The cross-sections' own had a value for only 11, which missed by 0.02 eV on average, or as much as their size. Of the 16 classical barriers on the curves, 8 were under 0.1 eV, and the rest were 0.12 to 2.3 eV. So a high barrier or a small cross-section here doesn't show that the real capture is slow."}, "known_error": "A random sample, of 69 levels of 25 defects, was repeated in HSE06 in a cell about twice as large, at one k-point. In gaps over 2 eV the levels moved by 0.3% of the gap on average, the relaxation energies by 1.5% of their mean and the barriers by 5% of theirs. In narrower gaps those were 1.3%, 7% and 27%, the last mostly in a few cases. Cross-sections typically moved under twofold, but at worst by over 10⁵ (in Ge). By the later, fuller set of those repeats, about one in nine distances between the minima, and one in seven Huang–Rhys factors, moved by 10% or more. Searching 26 crossings in all coordinates changed their barriers by about 20% of their mean, and lowered 5 by over 0.1 eV. In a small cell, VASP's HSE06 repeated 172 sums of the two relaxation energies to 0.3% of their mean in the wider gaps, and to 0.5% in the narrower. In one more it ended in another electronic state, and was 55% higher. A barrier that rests on an extended curve is rough. Searching 47 defects again, with three times the random moves, found a state that was over 0.1 eV lower at 5 of their 154 stable charges (3%), all in oxides.", "definitions": "Q is the mass-weighted distance along the straight line from the higher charge's minimum (x = 0) to the lower's (x = 1). A charge's relaxation energy is its energy at the other's structure above its own minimum. Its phonon energy is from the cell's curvature along Q about that minimum, and its Huang–Rhys factor counts the phonons in its relaxation. A barrier on the curves is the least classical energy at which the two states meet, with the carrier at its band's edge. Tunnelling or a crossing off the line can make a real activation energy far lower, and a repulsive centre's field adds to it. Marcus's is (released − λ)²/4λ, for the mean relaxation energy λ, where the two are within twofold. A capture is inverted if it releases more than the final charge's relaxation energy. Light's energies are vertical ones, between the level and that band's edge. They're given where they lie in the gap and both charges keep the carrier on the defect, and don't show that it glows. A width is at half height, for a Gaussian. It takes one vibration along the line for all those in the cell, and so is narrower than they would give wherever soft and stiff ones both take part. A cross-section is for direct capture by many phonons alone, into one final structure, and is the coefficient over √(3kT/m), with the density-of-states mass. It leaves out capture through excited or hydrogen-like states, other vibrations, Auger capture and light, so a real one can be far larger. The carrier is taken to be in its band, though many oxides trap holes by themselves. A host's atom between the sites, with an empty site beside it, has sometimes just swung aside by about 1 Å, with its bonds whole. A small v is a vacancy.", "notes_with_values_in_HSE06_unless_they_name_another_method": ["In this host HSE06 traps a hole with no defect, about 0.11 eV from its band's edge. So a defect binds one only by as much as its level is deeper than that.", "Some of these results are doubtful; see the notes after them."], "band_gap_eV": {"HSE06": 5.72, "DD-r²SCAN": 6.58, "HISS": 6.58, "r²SCAN": 4.59}, "level_above_valence_band_eV": {"HSE06": 1.24, "DD-r²SCAN": 1.5, "HISS": 1.5, "r²SCAN": 0.32}, "distance_between_the_minima_u½Å": {"HSE06": 2.24, "DD-r²SCAN": 2.28, "HISS": 2.3, "r²SCAN": 8.85}, "longest_move_of_an_atom_Å": {"HSE06": 0.16, "DD-r²SCAN": 0.16, "HISS": 0.18, "r²SCAN": 0.93}, "part_of_each_relaxation_energy_from_ions_beyond_the_cell_eV": 0.28, "states": [{"charge": 0, "net_spin_μB": 1, "structure_in_HSE06": "One Cu lies 0.78 Å from a 7-fold site of Hf, with 4 O at 1.80 to 1.89 Å.", "relaxation_is_a_rough_one_from_an_extended_curve_in": "r²SCAN", "relaxation_energy_eV": {"HSE06": 1.09, "DD-r²SCAN": 1.13, "HISS": 1.24, "r²SCAN": 1.15}, "phonon_energy_meV": {"HSE06": 39, "DD-r²SCAN": 40, "HISS": 42, "r²SCAN": 26}, "Huang_Rhys_factor": {"HSE06": 24.0, "DD-r²SCAN": 25.0, "HISS": 26.0, "r²SCAN": 36.0}}, {"charge": -1, "net_spin_μB": 2, "structure_in_HSE06": "One Cu lies 0.66 Å from a 7-fold site of Hf, with 4 O at 1.89 to 2.10 Å.", "relaxation_energy_eV": {"HSE06": 1.16, "DD-r²SCAN": 1.22, "HISS": 1.32, "r²SCAN": 1.61}, "phonon_energy_meV": {"HSE06": 37, "DD-r²SCAN": 38, "HISS": 39, "r²SCAN": 28}, "Huang_Rhys_factor": {"HSE06": 27.0, "DD-r²SCAN": 28.0, "HISS": 30.0, "r²SCAN": 52.0}}], "electron_capture": {"reaction": "Cu_Hf(0) + e⁻ → Cu_Hf(-1)", "centre": "neutral", "energy_released_eV": {"HSE06": 4.48, "DD-r²SCAN": 5.08, "HISS": 5.08, "r²SCAN": 4.27}, "barrier_rests_on_an_extended_curve_in": "HSE06 and DD-r²SCAN", "barrier_on_the_curves_eV": {"HSE06": "over 2.5", "DD-r²SCAN": "over 2.5", "HISS": "over 2.5", "r²SCAN": "over 2.5"}, "Marcus's_barrier_eV": {"HSE06": "over 2.5", "DD-r²SCAN": "over 2.5", "HISS": "over 2.5", "r²SCAN": 1.5}, "emitted_light_eV": {"HSE06": 3.32, "DD-r²SCAN": 3.86, "HISS": 3.76, "r²SCAN": 2.65}, "its_width_at_0_K_eV": {"HSE06": 0.57, "DD-r²SCAN": 0.58, "HISS": 0.61, "r²SCAN": 0.4}, "absorbed_light_that_frees_the_carrier_eV": {"HSE06": 5.56, "DD-r²SCAN": 6.2, "HISS": 6.32}, "doubts_on_the_cross_section": "In HSE06 the capture releases over three times its relaxation energy, where one vibration gives far too little, and other routes usually take over.", "direct_multiphonon_cross_section_at_300_K_cm²": {"HSE06": "under 1e-24", "DD-r²SCAN": "under 1e-24", "HISS": "under 1e-24"}, "in_HSE06": {"coupling_eV_per_u½Å": 0.0078, "coupling_taken_at": "Cu_Hf(-1)", "Sommerfeld_factor_at_300_K": 1.0}}, "hole_capture": {"reaction": "Cu_Hf(-1) + h⁺ → Cu_Hf(0)", "centre": "attractive", "energy_released_eV": {"HSE06": 1.24, "DD-r²SCAN": 1.5, "HISS": 1.5, "r²SCAN": 0.32}, "barrier_rests_on_an_extended_curve_in": "r²SCAN", "barrier_on_the_curves_eV": {"HSE06": 0.01, "DD-r²SCAN": 0.06, "HISS": 0.02}, "Marcus's_barrier_eV": {"HSE06": 0.0, "DD-r²SCAN": 0.02, "HISS": 0.01, "r²SCAN": 0.2}, "emitted_light_eV": {"HSE06": 0.16, "DD-r²SCAN": 0.38, "HISS": 0.26}, "absorbed_light_that_frees_the_carrier_eV": {"HSE06": 2.4, "DD-r²SCAN": 2.72, "HISS": 2.81, "r²SCAN": 1.93}, "doubts_on_the_cross_section": "A value over 1.4e-14 cm² passes what s-wave scattering allows at 300 K, so it only shows that the capture is very fast.", "direct_multiphonon_cross_section_at_300_K_cm²": {"HSE06": 1.6e-14, "DD-r²SCAN": 5.4e-15, "HISS": 1.2e-14}, "its_range_among_the_hybrids_in_decades": 0.5, "in_HSE06": {"coupling_eV_per_u½Å": 0.0075, "coupling_taken_at": "Cu_Hf(0)", "Sommerfeld_factor_at_300_K": 15.0, "coefficient_at_300_K_cm³_per_s": 1e-07, "cross_section_cm²": {"150 K": 3.1e-14, "450 K": 1e-14}, "its_activation_energy_near_300_K_eV": -0.03}}, "agreement_between_methods": {"the_level_lies": {"in the gap's lower half": "HSE06, DD-r²SCAN, HISS and r²SCAN"}, "the_lower_barrier_on_the_curves_is": {"the hole's": "HSE06, DD-r²SCAN, HISS and r²SCAN"}, "the_electron's_capture_is": {"inverted": "HSE06, DD-r²SCAN, HISS and r²SCAN"}, "the_hole's_capture_is": {"inverted": "HSE06, DD-r²SCAN and HISS", "not inverted": "r²SCAN"}, "range_of_λ_among_the_hybrids_as_percent_of_its_mean": 13}, "atoms_in_HSE06": {"orbital_that_takes_the_carrier": "By Löwdin's projections at x = 0.5 and one k-point, which can make like atoms differ, it has 42% on Cu1 (mostly d), 13% on O1 (mostly p), 13% on O2 (mostly p), 12% on O4 (mostly p) and 10% on O3 (mostly p), and 1% on the half of the atoms that is furthest from the defect.", "bonds_and_near_distances_that_change_most_Å_from_0_to_-1": ["O4–Cu1 1.887 → 2.101", "Hf3–O4 2.362 → 2.219", "Hf2–O2 2.177 → 2.084", "O1–Cu1 1.798 → 1.890", "O3–Cu1 1.850 → 1.942", "Hf1–O2 2.132 → 2.041"], "columns": "atom | place at x = 0, in Å from the defect's middle | move to x = 1, in Å | moments at x = 0 and 1, in μB | Bader charges likewise", "nearest_atoms": ["Cu1 | 0.00 0.00 0.00 | -0.03 -0.03 0.13 | 0.00 0.75 | 1.39 1.28", "O1 | 0.83 1.59 0.07 | 0.02 0.05 -0.03 | 0.01 0.07 | -1.19 -1.30", "O2 | 1.35 -0.88 0.90 | 0.07 -0.09 0.10 | 0.03 0.09 | -1.20 -1.30", "O3 | -0.93 -1.45 -0.69 | -0.06 -0.03 -0.06 | 0.00 0.04 | -1.27 -1.36", "O4 | -1.32 1.00 -0.91 | -0.12 0.09 -0.04 | 0.00 0.06 | -1.25 -1.37", "Hf1 | 2.55 -2.52 0.25 | 0.00 0.01 0.03 | 0.00 0.01 | 2.77 2.76", "Hf2 | 2.14 -0.39 2.88 | 0.03 -0.03 -0.01 | 0.01 0.01 | 2.78 2.77", "Hf3 | -2.51 2.62 0.34 | 0.02 -0.03 -0.03 | 0.00 0.00 | 2.77 2.78"]}, "curves_in_HSE06": {"columns": "x | Q in u½Å | the cell's energy in eV above its own minimum, of Cu_Hf(0) | of Cu_Hf(-1). Brackets mark a point that the curve leaves out, as one charge's electrons are changing their state there or before it, and a dash one that wasn't obtained.", "points": ["-1.49 | -3.35 | 2.633 | (6.132)", "-1.14 | -2.55 | 1.427 | 4.410", "-0.78 | -1.74 | 0.623 | 2.946", "-0.40 | -0.90 | 0.157 | 1.775", "0.00 | 0.00 | 0.000 | 0.876", "0.25 | 0.56 | 0.055 | 0.484", "0.50 | 1.12 | 0.214 | 0.212", "0.75 | 1.68 | 0.466 | 0.052", "1.00 | 2.24 | 0.801 | 0.000", "1.41 | 3.15 | 1.228 | 0.135", "1.86 | 4.17 | 1.668 | 0.593", "2.34 | 5.23 | 2.441 | 1.395", "2.84 | 6.35 | 3.608 | 2.595"]}, "host_crystal": {"primitive_cell_Å": ["5.1136 0.0000 -0.0068", "0.0000 5.1816 0.0000", "-0.8647 0.0000 5.2237"], "supercell_matrix": [[-1, 2, -1], [1, 2, 1], [2, -1, -1]], "nearest_image_Å": 12.4, "means_over_directions_in_r²SCAN": {"optical_permittivity": 4.55, "static_permittivity": 17.6, "mean_longitudinal_optical_phonon_meV": 83}, "masses_of_one_band_and_valley_in_HSE06": {"electron": {"density_of_states": 1.6, "harmonic_mean": 1.3}, "hole": {"density_of_states": 3.1, "harmonic_mean": 2.7}}}, "notes_on_the_results": {"notes_with_values_in_HSE06_unless_they_name_another_method": ["The search for starts, in HSE06 or r²SCAN, met a state well under its own lowest Cu_Hf(0), at this charge or another, in which the host had rearranged further or another defect had formed. That state wasn't taken as a start.", "This Cu_Hf(-1) lies 0.23 eV above the lowest that was found at that charge, and so is metastable. The level between the two charges' lowest states is at 1.01 eV from the valence band's edge.", "At the other charge's structure Cu_Hf(-1) has a lower electronic state than the one whose values are given: by 0.30 eV in r²SCAN (net spin 0.6 μB).", "In r²SCAN an atom ended over 0.25 Å from its start, so the values are for another structure than HSE06's.", "In r²SCAN an atom moves by over 0.6 Å, so one straight vibration describes the change only roughly."]}, "run_times": ["HSE06 relaxation and search for lower electronic states in our DFT code, 3 runs (144 atoms): 43 to 57 s each on one H200.", "HSE06 relaxation and search for lower electronic states in our DFT code (144 atoms): 70 s on one H100.", "HSE06 in our DFT code: both charges' relaxations, the points of both curves, and the searches for lower electronic states (144 atoms): 364 s on one H200.", "HSE06 relaxation of the perfect supercell, and band edges in the primitive cell, in our DFT code (144 atoms): 19 s on one H200.", "HSE06 electron–phonon couplings with the band edges in our DFT code (144 atoms): 198 s on one H200.", "DD-r²SCAN in our DFT code: both charges' relaxations, the points of both curves, and the searches for lower electronic states (144 atoms): 639 s on one H200.", "DD-r²SCAN relaxation of the perfect supercell, and band edges in the primitive cell, in our DFT code (144 atoms): 17 s on one H200.", "HISS in our DFT code: both charges' relaxations, the points of both curves, and the searches for lower electronic states (144 atoms): 578 s on one H200.", "HISS relaxation of the perfect supercell, and band edges in the primitive cell, in our DFT code (144 atoms): 49 s on one H200.", "r²SCAN in our DFT code: both charges' relaxations, the points of both curves, and the searches for lower electronic states (144 atoms): 1,853 s on 32 vCPUs (AMD EPYC).", "r²SCAN relaxation of the perfect supercell, and band edges in the primitive cell, in our DFT code (144 atoms): 20 s on 32 vCPUs (AMD EPYC)."]}